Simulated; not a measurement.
{"formula": "LiIrPbH6", "space_group": "F-43m", "property": "relaxed structure and formation energy", "method": {"name": "r²SCAN", "program": "dft", "known_error": "On compounds other than oxides and halides in our tests, it missed measured formation enthalpies by 0.06 eV per atom and volumes by 1.6% on average. Its competing phases and elements may have used any of our builds. Put on one zero, their energies agreed within 0.13 meV per atom in nine of ten, but about one magnetic run in fifty ended in another state."}, "notes": ["A learned potential took the relaxation's first steps, and DFT finished it. No distortion of lower symmetry was looked for, except any that an order of spins or orbitals brings, so the crystal may be unstable against one.", "The values with spin–orbit coupling rest on a further run, with no atom moved. All the others leave it out. In our tests on four compounds of Pb, formation energies lay 0.12 eV per atom below measured enthalpies on average without the coupling, and 0.03 below with it.", "The hull is built from a list of measured and predicted phases of these elements, in the same method. Most of those were relaxed by a learned potential and then loosely by DFT, which in a few left the potential's cell as it was.", "In our tests the cohesive energies of 22 transition metals missed by 0.4 eV per atom on average, and a compound carries its elements' errors in proportion.", "Without spin–orbit coupling, which lowers free atoms of Tl, Pb, Bi and Po, the cohesive energy is too high.", "The formation energy leaves out zero-point energy, which matters with so much hydrogen.", "The formation energy is relative to bcc Li, fcc Ir, fcc Pb and H₂ molecules.", "Our list of phases has no other structure of this formula, so none was compared.", "The gap in r²SCAN is typically 20 to 30% too narrow, by our tests."], "values": {"formation_energy_eV_per_atom": -0.19, "energy_above_hull_meV_per_atom": 11, "cohesive_energy_eV_per_atom": 3.03, "band_gap_eV": 2.19, "gap_is_direct": true, "least_direct_gap_eV": 2.19, "density_g_per_cm3": 7.02, "volume_Å3_per_atom": 10.83, "magnetic_order": "none", "formation_energy_with_spin_orbit_eV_per_atom": -0.159, "band_gap_with_spin_orbit_eV": 2.15, "least_direct_gap_with_spin_orbit_eV": 2.15, "dimensions_of_bonding": 3, "is_polar": false, "nearest_neighbours_Å": {"Ir–H": 1.67, "Li–H": 2.59, "Pb–H": 2.59}, "neighbours": {"Li": "12 H at 2.59 Å [LiH₁₂ cuboctahedron]", "Ir": "6 H at 1.67 Å, 4 Pb at 3.16 Å and 4 Li at 3.16 Å [IrH₆ octahedron]", "Pb": "12 H at 2.59 Å and 4 Ir at 3.16 Å [PbH₁₂ cuboctahedron]", "H": "1 Ir at 1.67 Å, 2 Li at 2.59 Å and 2 Pb at 2.59 Å"}, "shortest_distances_of_other_pairs_Å": {"Li–Pb": 3.65}, "lowest_mixture_of_other_formulas": [{"formula": "Li2IrH7", "space_group": "P4_2nm", "share_of_atoms": 0.556, "formation_energy_eV_per_atom": -0.361, "structure_is_from": "our own calculations"}, {"formula": "H2", "share_of_atoms": 0.278}, {"formula": "Pb", "share_of_atoms": 0.111}, {"formula": "Ir", "share_of_atoms": 0.056}], "energy_above_that_mixture_meV_per_atom": 11}, "structure": {"cell": {"a": 7.306}, "sites": [["Li", "4a", 0, 0, 0], ["Ir", "4c", 0.25, 0.25, 0.25], ["Pb", "4b", 0.5, 0.5, 0.5], ["H", "24g", 0.0212, 0.25, 0.25]], "relaxed_in": "r²SCAN", "before_relaxation": {"source": "a calculated one, made by putting other elements into a structure from the Materials Project or the Crystallography Open Database and relaxing it with the learned potential PET-OMat", "space_group": "F-43m", "cell": {"a": 7.366}, "sites": [["Li", "4a", 0, 0, 0], ["Ir", "4c", 0.25, 0.25, 0.25], ["Pb", "4b", 0.5, 0.5, 0.5], ["H", "24g", 0.0213, 0.25, 0.25]]}}, "notes_on_the_results": {"notes": ["Through its 12 H, Li shares faces with 4 Ir and 6 Pb, and corners with 12 Li. Through its 6 H, Ir shares faces with 4 Li and 4 Pb. Through its 12 H, Pb shares faces with 6 Li and 4 Ir, and corners with 12 Pb.", "No moments survive from a start with parallel spins.", "The band gap is direct, at X."]}, "run_times": {"relaxation_and_ground_state": ["r²SCAN single point, 2 runs (9 atoms): 4 s (4×4×4 k-mesh) and 7 s (5×5×5 k-mesh, spin-polarised) on 4 vCPUs (Intel Xeon).", "r²SCAN relaxation, 2 runs (9 atoms): 3 s (7×7×7 k-mesh, 2 steps) and 5 s (5×5×5 k-mesh, 6 steps) on 4 vCPUs (AMD EPYC).", "r²SCAN single point with band energies, 2 runs (9 atoms, 5×5×5 k-mesh): 3 s (bands at 3 k-points) and 4 s (bands at 31 k-points) on 4 vCPUs (AMD EPYC).", "r²SCAN+SOC single point with band energies (9 atoms, 4×4×4 k-mesh, bands at 8 k-points): 7 s on 4 vCPUs (Intel Xeon).", "Together these used 2.2 vCPU-minutes."]}}